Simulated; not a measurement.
{"conductor": "PdSi (MnP type)", "space_group": "Pnma (62)", "shape": "a free-standing wire along [010]", "atoms_in_the_bare_cut's_repeat": "Pd9Si9", "nominal_diameter_nm_at_r²SCAN's_lattice": 0.99, "series": ["The wires of PdSi (MnP type) along [010]"], "about": "The ballistic conductance counts the channels that are open along the current, with the atoms at rest. It's the most that this perfect periodic structure could pass, with ideal contacts, and isn't a resistivity: a real line conducts far less once it's longer than a mean free path, and roughness can scatter its surface's states most.", "method": "Plane-wave PAW DFT in VASP, in r²SCAN, PBEsol, RPBE and PBEsol+SOC, at 450 eV, with the datasets Si and Pd, about 11 Å of vacuum and no dipole correction. The structure is r²SCAN's, and in PBEsol and RPBE it's scaled evenly to that method's own bulk volume, without being relaxed again. PBEsol+SOC adds spin–orbit coupling to PBEsol's converged potential, without further self-consistency. The self-consistent run, which gives the work function, has a Gaussian smearing of 0.06 eV, and k-points that span 60 Å or more. In its fixed potential we took the bands and their slopes at 49 k-points in r²SCAN, on a mesh that is 3 times as fine near the Fermi level. Our own script then continued each level linearly across its cell of that mesh, found the chemical potential at 300 K, and averaged the number of open channels over the electrons' energies. The bulk's values are calculated likewise, along the same direction. The nominal diameter and cross-section are those of a cylinder that holds the conductor's atoms at the bulk's mean volume for an atom. The excess energy is at 0 K, over as much of the bulk crystal as its atoms make. 1 fΩ m² is 10⁻¹⁵ Ω m², and one quantum is 77.5 µS.", "structure_found_by": "Of the round cuts of about this diameter through the crystal, we took the one that breaks the fewest bonds for its girth and keeps near the formula, by a count of bonds and not by DFT. It keeps r²SCAN's bulk lattice along its axis, in the shortest repeat. PBEsol relaxed all its atoms, both as cut and from a shaken start with no symmetry. The shaken one ended no lower, to within 7 meV, so r²SCAN then relaxed the other. Longer repeats and other packings weren't searched, so it needn't be the lowest form, and a real wire might reconstruct or break up. r²SCAN's relaxation has 0.1 eV of smearing, and k-points that span 80 Å or more. With those it also tried a start with parallel moments and one with mixed signs. No moment of 0.1 μB stayed that lowers the cell by 3 meV, so the final runs start with no spin. r²SCAN was also searched again with its final run's settings, from parallel and mixed moments, and the lowest settled state is taken if it's over 3 meV lower, in that method alone and with no further relaxation.", "tests": "Our sums gave free electrons' exact conductance within 1% in one, two and three dimensions, but they can miscount at a node or a small gap, usually upwards, unless the mesh there is very fine. Several metals' bulk conductances are within about 1% of those that a second code, our DFT code, gave by another method, and CoSi's and CuAl2's within 3%. A finer mesh moved most tested bulks' by at most about 1%. In six wires, of Cu, Ru, Mo, NiAl, CoSi and NbAs, a cutoff of 600 eV, 5 Å more vacuum or denser k-points in the self-consistent run moved r²SCAN's conductance by at most 1.3%, its excess energy by 0.2% and its work function by 0.09 eV (2%). Two other settings matter more. ", "lab_check": "The conductance hasn't been checked against measurements. The work functions missed our check, on 24 clean faces of ten elements, in films of 1.5 nm or more, against Derry, Kern and Worth's recommended values (as arXiv:1902.07811 quotes them). On average r²SCAN's were 0.28 eV (5.9%) off, PBEsol's 0.20 eV (4.2%) and RPBE's 0.41 eV (8.7%), mostly too low, where our mark was 5%. Their changes between faces were 38 to 43% off, against a mark of 35%, though about 89% had the right sign.", "results": {"r²SCAN": {"ballistic_conductance_along": {"[010]": {"in_quanta_of_2e2_over_h": 4.4, "per_area_of_the_cross_section_per_fOhm_m2": 0.442, "the_bulk's_per_fOhm_m2": 0.491, "over_the_bulk's": 0.899, "quanta_with_the_chemical_potential_shifted_by_eV": {"-0.2": 5.78, "-0.1": 5.18, "+0.1": 3.26, "+0.2": 4.9}, "conductivity_over_the_bulk's_if_all_states_had_one_lifetime": 0.614}}, "density_of_states_at_the_chemical_potential_per_eV_and_atom_of_the_conductor": 0.313, "the_bulk's_density_of_states": 0.25, "work_function_eV": 4.62, "excess_energy_eV_per_atom": 0.622, "excess_energy_per_nominal_surface_J_m2": 1.67}, "PBEsol": {"lengths_scaled_by": 0.9943, "ballistic_conductance_along": {"[010]": {"in_quanta_of_2e2_over_h": 4.54, "per_area_of_the_cross_section_per_fOhm_m2": 0.461, "the_bulk's_per_fOhm_m2": 0.499, "over_the_bulk's": 0.924, "quanta_with_the_chemical_potential_shifted_by_eV": {"-0.2": 5.99, "-0.1": 5.15, "+0.1": 3.5, "+0.2": 5.47}, "conductivity_over_the_bulk's_if_all_states_had_one_lifetime": 0.61}}, "density_of_states_at_the_chemical_potential_per_eV_and_atom_of_the_conductor": 0.333, "the_bulk's_density_of_states": 0.26, "work_function_eV": 4.63, "excess_energy_eV_per_atom": 0.668, "excess_energy_per_nominal_surface_J_m2": 1.81}, "RPBE": {"lengths_scaled_by": 1.0116, "ballistic_conductance_along": {"[010]": {"in_quanta_of_2e2_over_h": 4.64, "per_area_of_the_cross_section_per_fOhm_m2": 0.455, "the_bulk's_per_fOhm_m2": 0.486, "over_the_bulk's": 0.937, "quanta_with_the_chemical_potential_shifted_by_eV": {"-0.2": 6.09, "-0.1": 5.36, "+0.1": 3.63, "+0.2": 5.59}, "conductivity_over_the_bulk's_if_all_states_had_one_lifetime": 0.631}}, "density_of_states_at_the_chemical_potential_per_eV_and_atom_of_the_conductor": 0.376, "the_bulk's_density_of_states": 0.273, "work_function_eV": 4.45, "excess_energy_eV_per_atom": 0.492, "excess_energy_per_nominal_surface_J_m2": 1.29}, "PBEsol+SOC": {"lengths_scaled_by": 0.9943, "ballistic_conductance_along": {"[010]": {"in_quanta_of_2e2_over_h": 4.52, "per_area_of_the_cross_section_per_fOhm_m2": 0.459, "the_bulk's_per_fOhm_m2": 0.492, "over_the_bulk's": 0.933, "quanta_with_the_chemical_potential_shifted_by_eV": {"-0.2": 5.92, "-0.1": 5.08, "+0.1": 3.53, "+0.2": 5.49}, "conductivity_over_the_bulk's_if_all_states_had_one_lifetime": 0.601}}, "density_of_states_at_the_chemical_potential_per_eV_and_atom_of_the_conductor": 0.338, "the_bulk's_density_of_states": 0.261}}, "agreement_on_the_conductance_per_area": {"[010]": {"range_across_methods_as_percent_of_their_mean": 4, "it_is": "below the bulk's in every method"}}, "inside_the_wire": {"about": "In r²SCAN. The shares of the conductance along [010] weigh each state by its projections on the atoms' spheres, which favour d orbitals.", "a_bond_joins_atoms_of_the_ideal_cut_within_A": 2.93, "percent_of_the_bulk's_bonds_lost": 27, "mean_change_in_a_bond's_length_percent": -1.8, "widest_distance_across_between_nuclei_A": 9.0, "percent_of_atoms_that_lost_a_bond": 72, "percent_of_the_conductance_on_those": 82}, "structure_in_r²SCAN": {"repeat_A": [[3.4497, 0.0, 0.0]], "currents'_directions": {"[010]": [1.0, 0.0, 0.0]}, "atoms_A": [["Pd", 0.862, 4.574, 9.24], ["Si", 2.587, 6.357, 10.165], ["Pd", 0.862, 7.322, 8.78], ["Si", 0.862, 5.661, 6.947], ["Si", 2.587, 3.467, 7.915], ["Pd", 2.587, 4.485, 11.654], ["Pd", 2.587, 7.303, 6.634], ["Si", 0.862, 2.772, 11.001], ["Si", 0.862, 8.309, 11.087], ["Pd", 2.587, 4.496, 5.688], ["Pd", 0.862, 1.83, 8.638], ["Si", 2.587, 9.177, 8.172], ["Pd", 2.587, 7.244, 12.407], ["Si", 0.862, 5.553, 13.06], ["Pd", 2.587, 1.609, 6.415], ["Pd", 0.862, 10.047, 9.508], ["Si", 2.587, 1.157, 10.297], ["Si", 0.862, 2.688, 5.292]]}, "run_times": ["r²SCAN relaxation of a bulk crystal, in VASP, 2 runs (8 atoms): 133 to 293 s each on 16 vCPUs (AMD EPYC).", "r²SCAN bands of a bulk crystal, in VASP (8 atoms): 978 s on 32 vCPUs (AMD EPYC).", "PBEsol relaxation of a bulk crystal, in VASP, 2 runs (8 atoms): 43 to 218 s each on 16 vCPUs (Intel Xeon).", "PBEsol bands of a bulk crystal, in VASP (8 atoms): 445 s on 32 vCPUs (AMD EPYC).", "RPBE relaxation of a bulk crystal, in VASP, 2 runs (8 atoms): 90 to 262 s each on 16 vCPUs (AMD EPYC, Intel Xeon).", "RPBE bands of a bulk crystal, in VASP (8 atoms): 380 s on 32 vCPUs (AMD EPYC).", "PBEsol bands with spin–orbit coupling of a bulk crystal, in VASP (8 atoms): 1,431 s on 32 vCPUs (AMD EPYC).", "PBEsol relaxation of a wire, in VASP, 2 runs (18 atoms): 246 to 309 s each on 32 vCPUs (AMD EPYC, Intel Xeon).", "r²SCAN relaxation of a wire, in VASP (18 atoms): 416 s on 32 vCPUs (AMD EPYC).", "r²SCAN single point of a wire, in VASP, 4 runs (18 atoms): 299 to 660 s each on 32 vCPUs (AMD EPYC, Intel Xeon).", "r²SCAN bands of a wire, in VASP (18 atoms): 984 s on 32 vCPUs (Intel Xeon).", "r²SCAN single point of a bulk crystal, in VASP (8 atoms): 482 s on 16 vCPUs (AMD EPYC).", "PBEsol bands of a wire, in VASP (18 atoms): 484 s on 32 vCPUs (AMD EPYC).", "PBEsol single point of a bulk crystal, in VASP (8 atoms): 141 s on 16 vCPUs (AMD EPYC).", "RPBE bands of a wire, in VASP (18 atoms): 490 s on 32 vCPUs (AMD EPYC).", "RPBE single point of a bulk crystal, in VASP (8 atoms): 118 s on 16 vCPUs (AMD EPYC).", "PBEsol bands with spin–orbit coupling of a wire, in VASP (18 atoms): 1,196 s on 32 vCPUs (Intel Xeon)."]}